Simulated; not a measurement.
{"formula": "Sr3CrSn2O9", "space_group": "C2/m", "property": "band gap", "method": {"name": "HSE06, without phonons or spin–orbit coupling, but for the values that name the coupling", "program": "dft", "known_error": "In our tests on 44 magnetic insulators of 3d metals, HSE06 missed the measured gap, mostly an edge of absorption, by 0.7 eV on average, and was usually too wide."}, "notes": ["Whether the gap is direct is judged in the zone of the magnetic cell, which is twice as large as the crystal's primitive cell and folds its bands.", "That is with the moments along c, and is only an estimate, since a magnet's band edges may be other states in the two methods.", "The remaining notes are on the crystal's structure and ground state.", "r²SCAN+U can choose the wrong magnetic order, or give one to a crystal that really has none.", "With a U, an order of the d orbitals can distort a crystal far more than it really does."], "values": {"band_gap_eV": 2.38, "gap_type": "indirect", "least_direct_gap_eV": 2.41, "band_gap_with_spin_orbit_eV": 2.38, "sizes_of_the_largest_moments_within_atomic_spheres_μB": {"Cr": 1.68}}, "structure": {"cell": {"a": 9.8, "b": 5.604, "c": 6.901, "beta": 90.45}, "sites": [["Sr", "2a", 0, 0, 0], ["Sr", "4i", 0.3328, 0, 0.6644], ["Cr", "2c", 0, 0, 0.5], ["Sn", "4i", 0.3351, 0, 0.1737], ["O", "2b", 0, 0.5, 0], ["O", "4e", 0.25, 0.25, 0], ["O", "4i", 0.174, 0, 0.3551], ["O", "8j", 0.0699, 0.2394, 0.6663]], "relaxed_in": "r²SCAN+U (U = 1 eV on Cr)", "starting_structure": "a calculated one from the Alexandria database"}, "ground_state": {"method": "r²SCAN+U", "program": "dft", "energy_above_hull_meV_per_atom": 53, "band_gap_eV": 0.83, "band_gap_with_spin_orbit_eV": 0.83, "magnetic_order": "antiferromagnetic"}, "notes_on_the_results": {"notes": ["Spin–orbit coupling doesn't change the gap in r²SCAN+U on this structure, and so is taken not to change HSE06's.", "The remaining notes are on the crystal's structure and ground state.", "The crystal's relaxation began in space group P-3m1 with 15 atoms in the primitive cell, and didn't keep that symmetry."]}, "run_times": {"this_property": ["HSE06 single point with band energies (30 atoms, 18 k-points, bands at 6 k-points, spin-polarised): 90 s on 16 vCPUs (Intel Xeon)."]}}